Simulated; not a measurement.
{"formula": "Nb2AuSn", "space_group": "P4/mmm", "property": "Mössbauer parameters", "of": {"nucleus": "119Sn"}, "method": {"name": "r²SCAN", "program": "dft", "known_error": "In our tests its isomer shifts missed 27 measured ones by 0.12 mm/s on average, and its splittings were typically a quarter off, and too large for tin(II)."}, "notes": ["The parameters are for atoms at rest. Velocities are for the γ ray of 23.87 keV. The splitting has the sign of eQVzz, for the excited level's tabulated quadrupole moment Q of −132 mb (Stone, IAEA, INDC(NDS)-0833, 2021).", "The isomer shift is against CaSnO₃ or SnO₂, from the density at the nucleus by a straight line that is fitted to the measured shifts of 27 sites. How well it ranks similar crystals hasn't been tested.", "Spin–orbit coupling is left out, which can move the gradients at and beside Au and Sn. In our tests it moved some heavy elements' by next to nothing, and Bi's in Bi₂Se₃ by over half."], "caution": "The crystal's structure or ground state is in some doubt; see the notes after the results.", "structure": {"cell": {"a": 4.06, "c": 4.459}, "sites": [["Nb", "2e", 0, 0.5, 0.5], ["Au", "1a", 0, 0, 0], ["Sn", "1c", 0.5, 0.5, 0]], "relaxed_in": "r²SCAN", "starting_structure": "a calculated one from the Alexandria database"}, "values": {"sites": {"Sn": {"isomer_shift_mm_per_s": 1.45, "quadrupole_splitting_mm_per_s": 1.18, "Vzz_1e21_V_per_m2": -14.2, "asymmetry": 0, "Vzz_axis": "along c"}}}, "ground_state": {"method": "r²SCAN", "program": "dft", "energy_above_hull_meV_per_atom": 33, "magnetic_order": "none"}, "notes_on_the_results": {"notes": ["By Löwdin's projections, Sn's valence shell holds 1.28 s and 3.02 p electrons, of which the p orbital along the axis of Vzz holds 1.07 electrons, and the two across it 0.98 each on average. These counts move charge from anions to cations, so they compare only between sites with like neighbours, and to about 0.03 electron. In our tests an imbalance of under 0.2 electron followed the gradient poorly. In a few test crystals an s electron was worth about +3.6 mm/s of shift, and a p electron −0.4.", "The remaining notes are on the crystal's structure and ground state.", "The crystal lies 33 meV per atom above another structure of this formula, one from Alexandria in space group I4/mmm."]}, "run_times": {"this_property": ["r²SCAN single point with electric field gradients (4 atoms, 13,328 k-points): 28 s on 16 vCPUs (Intel Xeon).", "r²SCAN single point with electric field gradients (4 atoms, 5,096 k-points): 12 s on 4 vCPUs (AMD EPYC).", "r²SCAN single point (4 atoms, 2,816 k-points): 26 s on 4 vCPUs (Intel Xeon).", "Together these used 10 vCPU-minutes."]}}